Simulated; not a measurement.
{"title": "Selective deposition: a molecule's loss from a full layer of CF₃COOH [trifluoroacetic acid] on amorphous SiO₂ with 4.1 OH per nm², by H₂O [water]", "notation": "A star marks what is bound to the surface. Where an atom or a bond is called the face's, it may be the layer's.", "scope": "Only a few sorts of loss were searched, and “the by-product” is whatever leaves the layer. No other isomer of what leaves was searched.", "series": [{"series": "Selective deposition: a molecule's loss from a layer of CF₃COOH [trifluoroacetic acid] on each surface, by H₂O [water]", "what_changes": "the surface"}, {"series": "Selective deposition: a molecule's loss from a layer of each inhibitor on amorphous SiO₂ with 4.1 OH per nm², by H₂O [water]", "what_changes": "the inhibitor"}, {"series": "Selective deposition: a molecule's loss from a layer of CF₃COOH [trifluoroacetic acid] on amorphous SiO₂ with 4.1 OH per nm², by each co-reactant", "what_changes": "the co-reactant"}], "method": {"slab": "The slab was cut from a glass that the learned potential PET-MAD-S 1.6 quenched from the melt, and that r²SCAN+rVV10 relaxed to zero stress. Its lower part is held, and the cut bonds there are capped with H or OH. That potential chose which silanols to condense, and annealed the top, and r²SCAN+rVV10 then chose among several forms. It carries a layer of C₂O₂F₃ from CF₃COOH, held by O–Si bonds, in place of some of the face's OH (CF₃COOH + OH* → C₂O₂F₃* + H₂O), with 5 in the cell, or 3.4 per nm². Learned potentials proposed that packing, and it's full by our own criterion. For each sort of loss up to three molecules were tried, from the half that the potential finds better held (or the nearest pairs, for a disulfide), and the easiest is given. A weaker one may go sooner, and the last ones later. For this record DFT relaxed all but the 34 held atoms of the slab's 126 (Si₂₉C₁₀H₇O₆₅F₁₅), in a periodic cell of 12.05 by 12.04 Å at 91° (1.45 nm²) that is 30 Å high.", "dft": "Plane-wave PAW DFT, with a cutoff of 570 eV (around which the plane waves fade out), the Γ point alone, Gaussian smearing of 0.01 eV and a dipole correction. Each gas is one molecule in a box, at the same cutoff. Structures were converged on r²SCAN+rVV10's own forces, to 0.03 eV/Å unless a doubt says otherwise, by our optimiser, in which a learned potential only chooses the next point. Each energy is then a single point with a search for lower electronic states, magnetic ones included. The values in HSE06-D3(BJ), optB88-vdW, rev-vdW-DF2 and ωB97M-V are such single points on r²SCAN+rVV10's structures, and not those methods' own minima or saddles.", "search_for_poses": "The bound state is the lowest unreacted one that the searches for reactions met, so only places near the reacting sites were tried.", "search_for_reactions": "The sorts of reaction were chosen by rule, from the molecule's groups and the face's sites. Each was searched with the potential PET-MAD (PET-MAD-S 1.6, learned from r²SCAN without spin), with D3(BJ) added, from many docked starts at a few sites of each kind, by climbing from half-made bonds and by driving them. DFT followed the likeliest paths of the likeliest sorts, going by their tops and by how firmly their products are held. A product is its own path's unless its outcome says otherwise, and a lower one may lie at another site. A saddle has a negative curvature in DFT, and was followed down on both sides. No barrier was searched for between the gas, the bound state and a path's own start. A lower path, or another reaction altogether, may exist.", "warnings": "The optimiser's points go through the program's interface for dynamics, which can warn of a trajectory's energy whenever the search jumps to an unrelated structure. A real change of electronic state at a given structure shows against its single point, and is then listed as a doubt.", "states": "All of these are r²SCAN+rVV10's, unless a key names another method. An atom's number is its place in the cell, and a bonded neighbour is any atom within about 1.3 times the sum of the covalent radii, which at a saddle can be a mere contact. Energies count from the surface before the step, with any arriving gas far away. An imaginary wavenumber is from DFT's curvature along a direction that the optimiser's model gave, so its size is a lower limit. A slab's gap and edges are those of the whole thin slab at its k-points, surface states and underside included, so they aren't the material's own. Where a molecule has no bound empty level, its LUMO is a state of its box. The dipole is the whole cell's, and is positive where its positive end is on top. Positions are those of the molecule and the atoms that hold it, with the vacuum along +z."}, "known_errors": ["This method's transition states missed our check against measurements: r²SCAN+rVV10 put 18 of 19, mostly of small molecules on silicon and metals, lower against the gas than experiments do, and was off by 0.38 eV on average (76% of their mean size, or 3.7 decades in a rate at 250 °C), and rev-vdW-DF2 by 0.30 eV (59%). A second check judged r²SCAN+rVV10's mean errors by pass marks that we fixed beforehand. Its measurements are mostly of small molecules, and its desorptions mostly of weakly bound ones, near 200 K. The 55 free-energy barriers to desorption from metals were 22% off, mostly too high, which passes, but is no better than guessing one value for all (rev-vdW-DF2 was 30% off, mostly too low, and misses). Without Au and Ag r²SCAN+rVV10's error is 32%, which would miss. The 31 on bare oxides and graphite were 18% off, which passes (rev-vdW-DF2 was 29% off, and misses). The 20 prefactors of desorption were 1.5 decades off, mostly too high, which only just passes, but is no better than guessing one value for all. The 16 free-energy barriers to a first reaction on metals were 26% off, mostly too low, which misses (rev-vdW-DF2 was 26% off, mostly too low, and misses). The 14 free-energy barriers to a layer's decomposition on metals were 51% off, mostly too high, which misses, and is no better than guessing one value for all (rev-vdW-DF2 was 50% off, and misses). The worst was four times too high, in a perfect layer that left its fragments no free site, and 3 more layers gave no value. The 10 chances that a precursor reacts at a collision were 4.2 decades off, too high in 8, which misses, and is no better than guessing one value for all (rev-vdW-DF2 was 4.0 decades off, too high in 8, and misses). About half of those references are our estimates from the dose that saturates a face, whereas the calculation is for its best site. The 12 chances that H₂ or CH₄ reacts at a collision with a metal were 1.6 decades off, too high in 12, which passes (rev-vdW-DF2 was 1.0 decades off, too high in 10, and passes). The 43 full layers' densities were 27% off, which misses. On metals the outcome was right for 42 of 43 molecules that react on heating, and 18 of 27 that leave whole, which misses. Another 5 of its slowest cases hadn't ended. No rate was checked for a precursor of Mo, Ru or Hf, on a native oxide, or for any precursor on a layer.", "Outside the rates, energies are electronic ones, extrapolated to no smearing, with no zero-point, thermal or entropy terms and no spin–orbit coupling. They hold for this slab and coverage, and the slab's size wasn't varied for this case.", "The layer is one small, perfect patch, and its neighbours' rearranging adds noise to every energy. A molecule beside a gap, a step or an earlier loss may go much sooner. One that has made further bonds to the face or to its neighbours, which this layer leaves out, may go much later.", "These are calculated steps on ideal slabs, and no forecast of whether or where a film grows, even where the methods agree. A rule that we built on such steps called 22 of 50 published cases of selective deposition rightly (44%), where always saying “no selectivity” gets 25.", "The SiO₂ slab isn't in its lowest form. The values here count from the slab as it was prepared, unless they say otherwise."], "doubts": ["This is one patch of 1.5 nm² of one glass, whose sites differ from each other and from other patches'. It has strained small rings, and hollows about 5 Å deep.", "Some of these results are doubtful; see the notes after them."], "binding": {"value": {"quantity": "adsorption energy, which is negative where it binds. With its sign turned it's the barrier to desorption, if none lies in the way of adsorption", "eV": {"r²SCAN+rVV10": -0.62, "HSE06-D3(BJ)": -0.52, "optB88-vdW": -0.59, "rev-vdW-DF2": -0.56, "ωB97M-V": -0.54}, "agreement": "The slab's 5 methods with dispersion agree on the sign, and span 0.10 eV, or 16% of r²SCAN+rVV10's value."}, "held_by": "1 hydrogen bond between its O and the face's H and 1 hydrogen bond between its H and the face's O", "shortest_distances_Å": {"its O to the face's H": 1.61, "its H to the face's O": 1.99}, "states": {"the surface alone": {"bonded_neighbours_Å": {"H91": "O90 0.98", "O99": "C100 1.20"}, "bader_charges_e": {"H91": 0.65, "O99": -1.19}, "gap_eV": {"r²SCAN+rVV10": 4.98, "HSE06-D3(BJ)": 6.46}, "band_edges_from_the_vacuum_eV": {"r²SCAN+rVV10": {"highest_filled": -8.24, "lowest_empty": -3.26}, "HSE06-D3(BJ)": {"highest_filled": -9.22, "lowest_empty": -2.76}}, "dipole_e_Å": -0.95}, "the free molecule": {"bonded_neighbours_Å": {"O127": "H128 0.96, H129 0.96", "H129": "O127 0.96"}, "bader_charges_e": {"O127": -1.14, "H129": 0.57}, "homo_lumo_gap_eV": {"r²SCAN+rVV10": 7.22, "HSE06-D3(BJ)": 7.97}}, "the bound molecule": {"bonded_neighbours_Å": {"H91": "O90 1.00", "O99": "C100 1.20", "O127": "H128 0.97, H129 0.97", "H129": "O127 0.97"}, "bader_charges_e": {"H91": 0.66, "O99": -1.18, "O127": -1.18, "H129": 0.63, "sum over the atoms from the gas": 0.05}, "gap_eV": {"r²SCAN+rVV10": 5.25, "HSE06-D3(BJ)": 6.71}, "dipole_e_Å": -0.93}}, "vibrations": {"method": "r²SCAN+rVV10, harmonic, with imaginary wavenumbers written as negative", "moving_atoms": "H3O2", "zero_point_energy_less_the_reactants_eV": 0.1, "wavenumbers_per_cm": [3790, 3678, 2889, 1652, 1207, 1193, 906, 572, 456, 415, 288, 253, 219, 176, 106]}, "positions_Å": "O90 9.02 4.18 14.77; H91 9.42 3.95 15.66; O99 7.89 1.91 17.90; C100 6.99 2.47 17.36; O127 10.02 3.53 17.10; H128 9.63 4.16 17.71; H129 9.65 2.67 17.38"}, "reactions": [{"sort": "the group's replacement by the co-reactant", "equation": "C₂F₃O₂* + H₂O → CF₃COOH + OH*", "reacting_bonds": {"where_the_path's_search_began": "at a Si atom bonded to four O, for the first molecule that was tried", "bonds_to_form": ["H128–O92", "O127–Si72"], "bonds_to_break": ["O127–H128", "O94–Si72"]}, "outcome": "One saddle was found on the path. The energy with all the products on the surface is that of intermediate 2, which lies below the path's end. The by-product was then taken away and the rest relaxed by DFT, with no saddle for its leaving searched for.", "doubts": ["Some of these results are doubtful; see the notes after them."], "values": [{"quantity": "barrier, from the bound molecule to the highest saddle", "eV": {"r²SCAN+rVV10": 0.76, "HSE06-D3(BJ)": 0.77, "optB88-vdW": 0.74, "rev-vdW-DF2": 0.73, "ωB97M-V": 0.81}, "agreement": "The slab's 5 methods with dispersion span 0.08 eV, or 11% of r²SCAN+rVV10's value."}, {"quantity": "energy of the highest saddle, from the reactants apart", "eV": {"r²SCAN+rVV10": 0.14, "HSE06-D3(BJ)": 0.25, "optB88-vdW": 0.16, "rev-vdW-DF2": 0.18, "ωB97M-V": 0.28}, "agreement": "The slab's 5 methods with dispersion agree on the sign, and span 0.14 eV, or 100% of r²SCAN+rVV10's value."}, {"quantity": "reaction energy with all the products on the surface, from the reactants apart", "eV": {"r²SCAN+rVV10": -0.63, "HSE06-D3(BJ)": -0.57, "optB88-vdW": -0.63, "rev-vdW-DF2": -0.57, "ωB97M-V": -0.54}, "agreement": "The slab's 5 methods with dispersion agree on the sign, and span 0.09 eV, or 14% of r²SCAN+rVV10's value."}, {"quantity": "reaction energy with the by-product in the gas, from the reactants apart", "eV": {"r²SCAN+rVV10": 0.01, "HSE06-D3(BJ)": -0.09, "optB88-vdW": 0.14, "rev-vdW-DF2": -0.06, "ωB97M-V": 0.06}, "agreement": "The slab's 5 methods with dispersion disagree on the sign, and span 0.23 eV."}, {"quantity": "desorption energy of the by-product, which includes the surface's relaxation afterwards, with no barrier searched for", "eV": {"r²SCAN+rVV10": 0.64, "HSE06-D3(BJ)": 0.48, "optB88-vdW": 0.77, "rev-vdW-DF2": 0.5, "ωB97M-V": 0.6}, "agreement": "The slab's 5 methods with dispersion agree on the sign, and span 0.29 eV, or 45% of r²SCAN+rVV10's value."}], "notes": ["Where two minima follow each other on the path, the saddle between them wasn't located. They can differ in conformation or in bonding."], "states": [{"state": "the path's start", "is": "a minimum", "energy_eV": -0.37, "lengths_Å": {"H128–O92": 3.3, "O127–Si72": 3.14, "O127–H128": 0.96, "O94–Si72": 1.66}}, {"state": "intermediate 1", "is": "a minimum", "energy_eV": -0.62, "lengths_Å": {"H128–O92": 2.42, "O127–Si72": 3.68, "O127–H128": 0.97, "O94–Si72": 1.67}, "bonded_neighbours_Å": {"Si72": "O90 1.60, O60 1.61, O70 1.63, O94 1.67", "O92": "C93 1.20", "O94": "C93 1.32, Si72 1.67", "O127": "H128 0.97, H129 0.97", "H128": "O127 0.97"}, "bader_charges_e": {"Si72": 3.34, "O92": -1.2, "O94": -1.41, "O127": -1.18, "H128": 0.61}, "gap_eV": {"r²SCAN+rVV10": 5.25, "HSE06-D3(BJ)": 6.71}, "dipole_e_Å": -0.93}, {"state": "the saddle", "is": "a saddle", "energy_eV": 0.14, "lengths_Å": {"H128–O92": 1.45, "O127–Si72": 1.85, "O127–H128": 1.05, "O94–Si72": 1.81}, "angles_deg": {"O127–H128–O92": 156, "H128–O127–Si72": 116, "O94–Si72–O127": 82}, "imaginary_wavenumber_per_cm": 31, "bonded_neighbours_Å": {"Si72": "O90 1.63, O60 1.64, O70 1.70, O94 1.81, O127 1.85", "O92": "C93 1.23", "O94": "C93 1.28, Si72 1.81", "O127": "H129 0.97, H128 1.05, Si72 1.85", "H128": "O127 1.05"}, "bader_charges_e": {"Si72": 3.35, "O92": -1.19, "O94": -1.36, "O127": -1.35, "H128": 0.66}, "gap_eV": {"r²SCAN+rVV10": 5.1, "HSE06-D3(BJ)": 6.57}, "dipole_e_Å": -0.65}, {"state": "intermediate 2", "is": "a minimum", "energy_eV": -0.62, "lengths_Å": {"H128–O92": 0.99, "O127–Si72": 1.64, "O127–H128": 1.67, "O94–Si72": 3.97}, "bonded_neighbours_Å": {"Si72": "O60 1.61, O90 1.61, O70 1.63, O127 1.64", "O92": "H128 0.99, C93 1.32", "O94": "C93 1.20", "O127": "H129 0.96, Si72 1.64", "H128": "O92 0.99"}, "bader_charges_e": {"Si72": 3.35, "O92": -1.19, "O94": -1.19, "O127": -1.44, "H128": 0.65}, "gap_eV": {"r²SCAN+rVV10": 4.55, "HSE06-D3(BJ)": 6.02}, "dipole_e_Å": -0.81}, {"state": "the path's end", "is": "a minimum", "energy_eV": -0.44, "lengths_Å": {"H128–O92": 0.99, "O127–Si72": 1.64, "O127–H128": 1.73, "O94–Si72": 3.22}, "bonded_neighbours_Å": {"Si72": "O90 1.60, O70 1.63, O60 1.63, O127 1.64", "O92": "H128 0.99, C93 1.32", "O94": "C93 1.20", "O127": "H129 0.97, Si72 1.64", "H128": "O92 0.99"}, "bader_charges_e": {"Si72": 3.35, "O92": -1.18, "O94": -1.2, "O127": -1.44, "H128": 0.65}, "gap_eV": {"r²SCAN+rVV10": 4.91, "HSE06-D3(BJ)": 6.39}, "dipole_e_Å": -1.13}, {"state": "the leaving gas", "is": "a molecule of C₂HO₂F₃", "lengths_Å": {"H128–O92": 0.97}, "bonded_neighbours_Å": {"O92": "H128 0.97, C93 1.34", "O94": "C93 1.19", "H128": "O92 0.97"}, "bader_charges_e": {"O92": -1.14, "O94": -1.18, "H128": 0.61}, "homo_lumo_gap_eV": {"r²SCAN+rVV10": 5.75, "HSE06-D3(BJ)": 7.22}}, {"state": "the products together on the surface", "bonded_neighbours_Å": {"Si72": "O60 1.60, O90 1.61, O70 1.63, O127 1.64", "O92": "H128 0.99, C93 1.32", "O94": "C93 1.20", "O127": "H129 0.96, Si72 1.64", "H128": "O92 0.99"}, "bader_charges_e": {"Si72": 3.35, "O92": -1.2, "O94": -1.19, "O127": -1.44, "H128": 0.65}, "gap_eV": {"r²SCAN+rVV10": 4.59, "HSE06-D3(BJ)": 6.05}, "dipole_e_Å": -0.81}, {"state": "the product without its by-product", "bonded_neighbours_Å": {"Si72": "O60 1.62, O127 1.62, O90 1.62, O70 1.64", "O127": "H129 0.96, Si72 1.62"}, "bader_charges_e": {"Si72": 3.35, "O127": -1.45}, "gap_eV": {"r²SCAN+rVV10": 5.34, "HSE06-D3(BJ)": 6.8}, "dipole_e_Å": -0.84}], "positions_Å": {"the saddle": "O60 8.10 5.97 13.06; O70 9.60 6.80 14.86; Si72 8.34 5.68 14.66; O90 9.06 4.22 14.75; O92 5.55 6.04 16.54; C93 5.58 5.43 15.48; O94 6.58 5.24 14.70; C95 4.31 4.73 14.94; F96 4.21 4.91 13.63; F97 4.40 3.41 15.18; F98 3.21 5.18 15.53; O127 8.00 6.08 16.44; H128 6.99 6.19 16.70; H129 8.54 6.79 16.79", "the product without its by-product": "O60 8.00 5.92 13.03; O70 9.68 6.76 14.90; Si72 8.56 5.63 14.51; O90 9.30 4.19 14.49; O127 7.40 5.61 15.63; H129 7.11 6.44 16.02"}, "notes_on_the_results": {"doubts": ["Its top has no imaginary vibration among the atoms that were moved, so it's very flat, or needs more of the face to move."]}}], "rates": {"about": "Rates are by transition-state theory, from each named method's energies on r²SCAN+rVV10's structures, with a value for each temperature. The spread is the range of the methods' logarithms. rev-vdW-DF2 and optB88-vdW are close kin, so their agreement shows little. Gases are ideal, with their translation, rigid rotation, symmetry number and spin. Calculated vibrations are r²SCAN+rVV10's harmonic ones, of the whole molecule and of the surface's light atoms that it engages. A small imaginary one counts as real, and any under 50 cm⁻¹ is raised to that. Every site is taken to cover 0.2 nm², to match the calculated one, to ignore its neighbours and to trap each molecule that strikes it while it's empty. Desorption follows from that by detailed balance. “At once” marks a constant over kT/h, about 10¹³ s⁻¹, where this theory fails and no spread is given. A reaction's rate is how fast an unreacted site is converted for good, if that were its only reaction. A layer's group that leaves as a molecule counts as lost only once it's in the gas. The rate includes the wait for a molecule, so it can't exceed the collisions, and methods that all reach that limit may still differ on the barrier. Tunnelling, other conformers and a weakly bound molecule's free gliding are left out, so the spread isn't the whole error. These are single steps on an ideal face, and not rates of growth. Where a top has no imaginary vibration, its softest one is taken as the reaction's.", "celsius": [150, 250, 350, 450], "gas_pressure_Pa": 10, "log10_collisions_with_a_site_per_second": [4.8, 4.7, 4.7, 4.7], "the_whole_molecule": {"vibrations": "calculated", "entropy_of_adsorption_J_per_mol_K_at_250_C_and_1_bar": -142, "desorption": {"log10_prefactor_per_second_at_250_C": 15.9, "arrhenius_activation_energy_eV_at_250_C": {"r²SCAN+rVV10": 0.51, "rev-vdW-DF2": 0.45, "optB88-vdW": 0.48, "HSE06-D3(BJ)": 0.41, "ωB97M-V": 0.43}, "log10_rate_constant_per_second": {"r²SCAN+rVV10": [9.8, 11.0, 11.8, 12.3], "rev-vdW-DF2": [10.5, 11.6, 12.3, 12.7], "optB88-vdW": [10.2, 11.3, 12.0, 12.5], "HSE06-D3(BJ)": [11.0, 12.0, 12.6, 13.0], "ωB97M-V": [10.8, 11.8, 12.4, 12.9], "spread": [1.2, 1.0, 0.8, 0.7]}}, "log10_share_of_sites_taken_if_it_did_not_react": {"r²SCAN+rVV10": [-5.0, -6.3, -7.1, -7.7], "rev-vdW-DF2": [-5.7, -6.8, -7.6, -8.1], "optB88-vdW": [-5.4, -6.6, -7.3, -7.9], "HSE06-D3(BJ)": [-6.2, -7.2, -7.9, -8.4], "ωB97M-V": [-6.0, -7.1, -7.8, -8.2], "spread": [1.2, 0.9, 0.8, 0.7]}}, "reactions": [{"equation": "C₂F₃O₂* + H₂O → CF₃COOH + OH*", "vibrations": "calculated", "over_its_transition_state_from_the_bound_molecule": {"log10_prefactor_per_second_at_250_C": 10.9, "arrhenius_activation_energy_eV_at_250_C": {"r²SCAN+rVV10": 0.73, "rev-vdW-DF2": 0.7, "optB88-vdW": 0.71, "HSE06-D3(BJ)": 0.74, "ωB97M-V": 0.78}, "log10_rate_constant_per_second": {"r²SCAN+rVV10": [2.3, 3.9, 5.1, 5.9], "rev-vdW-DF2": [2.5, 4.1, 5.2, 6.0], "optB88-vdW": [2.4, 4.1, 5.2, 6.0], "HSE06-D3(BJ)": [2.2, 3.8, 5.0, 5.8], "ωB97M-V": [1.6, 3.4, 4.6, 5.5], "spread": [0.9, 0.7, 0.6, 0.5]}}, "log10_reverse_rate_constant_per_second": {"r²SCAN+rVV10": [2.2, 3.9, 5.1, 5.9], "rev-vdW-DF2": [2.5, 4.2, 5.3, 6.0], "optB88-vdW": [2.0, 3.7, 4.9, 5.7], "HSE06-D3(BJ)": [1.6, 3.4, 4.7, 5.5], "ωB97M-V": [1.6, 3.4, 4.6, 5.5], "spread": [0.9, 0.8, 0.7, 0.5]}, "desorption_of_its_by_product": {"log10_prefactor_per_second_at_250_C": 17.5, "arrhenius_activation_energy_eV_at_250_C": {"r²SCAN+rVV10": 0.54, "optB88-vdW": 0.67, "ωB97M-V": 0.49}, "log10_rate_constant_per_second": {"r²SCAN+rVV10": [11.1, 12.4, "at once", "at once"], "rev-vdW-DF2": [12.8, "at once", "at once", "at once"], "optB88-vdW": [9.6, 11.1, 12.2, 12.9], "HSE06-D3(BJ)": ["at once", "at once", "at once", "at once"], "ωB97M-V": [11.6, 12.8, "at once", "at once"]}}, "log10_chance_that_a_colliding_molecule_reacts_before_it_leaves": {"r²SCAN+rVV10": [-7.5, -7.1, -6.7, -6.5], "rev-vdW-DF2": [-8.0, -7.4, -7.0, -6.7], "optB88-vdW": [-7.8, -7.2, -6.9, -6.6], "HSE06-D3(BJ)": [-8.9, -8.1, -7.6, -7.2], "ωB97M-V": [-9.2, -8.4, -7.9, -7.4], "spread": [1.7, 1.3, 1.2, 0.9]}, "log10_rate_per_site_per_second": {"r²SCAN+rVV10": [-2.8, -2.3, -2.0, -1.8], "rev-vdW-DF2": [-3.2, -2.7, -2.3, -2.1], "optB88-vdW": [-3.0, -2.5, -2.2, -1.9], "HSE06-D3(BJ)": [-4.1, -3.4, -2.9, -2.6], "ωB97M-V": [-4.4, -3.7, -3.2, -2.8], "spread": [1.6, 1.4, 1.2, 1.0]}}]}, "notes_on_the_results": {"doubts": ["The layer is crowded, in that its weakest molecule gains 0.3 eV less than a lone one in r²SCAN+rVV10. Any one molecule's loss can relieve that, so a fast loss may only thin the layer."]}, "run_times": ["r²SCAN+rVV10 relaxation, with the learned potential PET-MAD choosing the steps, 8 runs (121 to 129 atoms): 68 to 333 s each on 16 vCPUs (AMD EPYC, Intel Xeon).", "r²SCAN+rVV10 single point, with a search for lower electronic states, 13 runs (121 to 129 atoms): 60 to 258 s each on 16 vCPUs (AMD EPYC, Intel Xeon).", "r²SCAN+rVV10 relaxation of a molecule in the DFT code, with the learned potential PET-MAD choosing the steps, 2 runs (3 to 8 atoms): 14 to 50 s each on 8 vCPUs (AMD EPYC, Intel Xeon).", "r²SCAN+rVV10 single point of a molecule in the DFT code, with a search for lower electronic states, 2 runs (3 to 8 atoms): 15 to 36 s each on 8 vCPUs (AMD EPYC).", "search for the step's paths with the learned potential PET-MAD and D3(BJ) (129 atoms): 6,473 s on 32 vCPUs (AMD EPYC).", "r²SCAN+rVV10 search for saddles and their ends in the DFT code, with the learned potential PET-MAD choosing the steps (129 atoms): 3,762 s on 16 vCPUs (Intel Xeon).", "anneals by molecular dynamics, and relaxations with a learned potential, and not DFT (121 atoms): 55 s on one shared H100.", "rev-vdW-DF2 single point, with a search for lower electronic states, 4 runs (121 to 129 atoms): 72 to 204 s each on 16 vCPUs (AMD EPYC, Intel Xeon).", "optB88-vdW single point, with a search for lower electronic states, 4 runs (121 to 129 atoms): 49 to 103 s each on 16 vCPUs (AMD EPYC).", "HSE06-D3(BJ) single point, with a search for lower electronic states, 4 runs (121 to 129 atoms): 329 to 897 s each on 16 vCPUs (AMD EPYC, Intel Xeon).", "ωB97M-V single point, with a search for lower electronic states, 4 runs (121 to 129 atoms): 747 to 1,442 s each on 16 vCPUs (AMD EPYC, Intel Xeon).", "rev-vdW-DF2 single point of a molecule in the DFT code, with a search for lower electronic states, 2 runs (3 to 8 atoms): 12 to 30 s each on 8 vCPUs (AMD EPYC).", "optB88-vdW single point of a molecule in the DFT code, with a search for lower electronic states, 2 runs (3 to 8 atoms): 11 to 31 s each on 8 vCPUs (AMD EPYC).", "HSE06-D3(BJ) single point of a molecule in the DFT code, with a search for lower electronic states, 2 runs (3 to 8 atoms): 21 to 37 s each on 8 vCPUs (AMD EPYC).", "ωB97M-V single point of a molecule in the DFT code, with a search for lower electronic states, 2 runs (3 to 8 atoms): 52 to 86 s each on 8 vCPUs (AMD EPYC).", "rev-vdW-DF2 single points on 5 structures in the DFT code, with a search for lower electronic states (129 atoms): 320 s on 16 vCPUs (AMD EPYC).", "optB88-vdW single points on 5 structures in the DFT code, with a search for lower electronic states (129 atoms): 332 s on 16 vCPUs (AMD EPYC).", "HSE06-D3(BJ) single points on 5 structures in the DFT code, with a search for lower electronic states (129 atoms): 1,635 s on 16 vCPUs (Intel Xeon).", "ωB97M-V single points on 5 structures in the DFT code, with a search for lower electronic states (129 atoms): 4,164 s on 16 vCPUs (AMD EPYC).", "r²SCAN+rVV10 force constants by finite differences in the DFT code, 10 runs (121 to 129 atoms): 129 to 1,362 s each on 16 vCPUs (AMD EPYC, Intel Xeon).", "r²SCAN+rVV10 force constants by finite differences in the DFT code, 2 runs (3 to 8 atoms): 36 to 330 s each on 8 vCPUs (AMD EPYC, Intel Xeon)."]}